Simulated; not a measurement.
{"formula": "WTe2", "space_group": "P6_3/mmc", "property": "point defect", "of": {"defect": "N on Te's site"}, "method": {"name": "r²SCAN+rVV10 supercell at one k-point, searched from several starting structures in PBEsol, corrected for its size, and set against HSE06's band edges", "program": "VASP 6.6.1, with our DFT code for the band edges and the permittivity, and pydefect 0.10.1 for the correction", "known_error": "Twenty-four acceptors' levels were 0.26 eV from measured ones on average, and mostly too deep; formation energies were 0.5 eV off for Schottky and Frenkel pairs, nearly all in halides, and a like calculation of neutral oxygen vacancies was 0.8 eV off."}, "notes": ["Charges from +1 to −1 were calculated, in a supercell of 54 atoms whose images lie 10.6 Å apart. There, at one mean-value k-point, away from Γ, VASP relaxed eight defect structures with PBEsol, and then, with r²SCAN+rVV10, the best at each charge that the defect held. A relaxation stops, often at its first step in the second functional, once it is predicted to gain under 4 meV more in the first or 8 meV in the second, and that gain is counted. One that runs out of steps may have up to 50 meV left. The size correction (after Kumagai and Oba) uses a static permittivity of 8.3 to 18.5 by axis.", "N₂ is taken as no richer than at 1000 K and 1 bar, and all else is at 0 K.", "Only the nearest neighbours are listed, so longer bonds may be left out.", "The remaining notes are on the crystal's structure and ground state.", "A real form can lie above another if it is made at high pressure or temperature. DFT can also misrank two forms, as r²SCAN puts rutile above anatase, and hcp Co above bcc.", "Without spin–orbit coupling, a narrow gap in r²SCAN+rVV10 of a compound of Sb, Te, Hg or Tl can be too wide as well as too narrow.", "With spin–orbit coupling a gap in r²SCAN+rVV10 is usually too narrow, so it needn't be nearer the real one than the gap without."], "caution": "Some of these results are doubtful; see the notes after them.", "values": {"host_band_gap_eV": 1.24, "stable_charges": [0, -1], "transition_levels": [{"charges": "0/-1", "above_valence_band_eV": 0.47, "below_conduction_band_eV": 0.77}], "formation_energy_with_fermi_level_at_valence_band_top_eV": {"0": 1.55, "-1": 2.02}, "formation_energy_with_fermi_level_in_mid_gap_eV": 1.4, "growth_for_these_energies": {"favours_the_defect": "most", "chemical_potentials_from_elements_at_0_K_eV": {"N": -1.03, "Te": -0.11}, "in_equilibrium_with": ["N₂ gas at 1000 K and 1 bar", "solid WN from OQMD"]}, "unpaired_electrons": {"0": 1, "-1": 0}}, "structure": {"cell": {"a": 3.539, "c": 14.212}, "sites": [["W", "2c", "1/3", "2/3", 0.25], ["Te", "4f", "1/3", "2/3", 0.6234]], "relaxed_in": "r²SCAN+rVV10", "starting_structure": "a calculated one from the Materials Project"}, "ground_state": {"method": "r²SCAN+rVV10", "program": "our DFT code", "energy_above_hull_meV_per_atom": 30, "magnetic_order": "none"}, "notes_on_the_results": {"notes": ["Aligned by the mean electrostatic potential, HSE06's valence-band top lies 0.16 eV below r²SCAN+rVV10's, and its conduction-band bottom 0.11 eV above r²SCAN+rVV10's, whose gap is 0.97 eV with the supercell's settings. These values leave out spin–orbit coupling, which narrows the ground state's gap by 0.19 eV. Unless it is said below, a deep level stays put while those edges move, so its depth changes by that edge's shift.", "At a charge of 0 the hole has a wide orbital made of the band's own states, so that hole's energy is counted from the valence-band top, and moves with it from r²SCAN to HSE06.", "At a charge of −1, it has 3 W at 2.01 Å, where Te had 3 W at 2.72 Å, and lies 0.9 Å off the site. At a charge of 0, with one unpaired electron and 63% of the atoms' spin on two W and one N, it has 3 W at 2.00 Å, where Te had 3 W at 2.72 Å, and lies 0.9 Å off the site.", "The following capture's numbers are only for information, and aren't settled, since a carrier has a wide orbital, which so small a cell confines. At a charge of 0 the defect can capture an electron from the conduction-band bottom, which frees 0.77 eV. The atoms then move, by 1.0 amu^½ Å in mass-weighted distance, and give 0.03 eV to phonons, so the emission peaks at 0.74 eV. They relax too little within the cell for the phonons' energy to be told from noise, but by a classical estimate the band is 0.10 eV wide at half its height at 300 K. As it came, that energy is 36 meV, for a Huang–Rhys factor of 1.0, which is only for information. The two states' parabolas cross 3.9 eV up, which is the classical barrier to capture without light. Any error in HSE06's gap passes into these energies.", "These further numbers aren't settled. At a charge of 0 the search for a trapped hole found one that is bound by 0.58 eV, but only 18% of it lies on its leading atom. The distortion that traps the hole costs 0.08 eV, so that its light would peak at 0.58 eV.", "The remaining notes are on the crystal's structure and ground state.", "The crystal lies 30 meV per atom above another structure of this formula, one from the Materials Project in space group Pmn2_1."]}, "run_times": {"this_property": ["Our DFT code, r²SCAN single point, 2 runs (6 atoms): 4 s (98 k-points) and 4 s (363 k-points) on 4 vCPUs (AMD EPYC 9R45).", "Our DFT code, r²SCAN single point with band energies, 4 runs (6 atoms): from 4 s (98 k-points, bands at 24 k-points) to 9 s (128 k-points, bands at 4 k-points) on 4 vCPUs, summing to 25 s.", "Our DFT code, HSE06 single point with band energies (6 atoms, 128 k-points, bands at 2 k-points): 77 s on 16 vCPUs (Intel Xeon).", "Our DFT code, r²SCAN DFPT Γ-point phonons, permittivity and Born charges with their ground state (6 atoms, 243 k-points, further k-points of its own for the field's response): 71 s on 4 vCPUs (AMD EPYC 9R45).", "pydefect, finite-size charge corrections, 12 runs: 2 to 3 s each on 4 vCPUs (Intel Xeon), summing to 31 s.", "Its runs, timed or not, include those on the perfect crystal, and any on an element, but not those behind its hull of competing phases."]}}